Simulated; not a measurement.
{"formula": "RuIrB2", "space_group": "P-6m2", "property": "orbital make-up of the electronic states", "method": {"name": "r²SCAN, with Löwdin's projections of the states", "program": "our DFT code", "known_error": "In our tests on 61 crystals, our DFT code and VASP agreed within 0.05 eV on a centre and 1 point on a share nine times in ten, but another choice of orbitals often changes a share by 10 to 60% of itself, and typically moves a centre by 0.1 eV, or by 0.3 for an early metal's d and 0.7 for a metal's p."}, "notes": ["Our DFT code projects the states on free atoms' orbitals, made orthogonal by Löwdin's method, and our own script averages over energy, so counts and shares are approximate.", "A shell's centre is the mean energy of the middle 80% of its filled states, over all its element's atoms, and its marks are the means around their 10% and 90% points. Its count includes its share of the bonds, so a formally empty shell has one too.", "Energies are from the Fermi level, and states are counted down to −12 eV, or −17 for B 2p. A shell may have gaps between its marks, so its centre is a mean and needn't be a level. Weight in a distant band can pull a mark far out, and the centre too.", "Densities of states are of both spins, and are converged to about 5%, except beside narrow peaks and in dips. Those at the Fermi level are averaged over about 0.1 eV, so beside a steep edge they take in its tail.", "The rest of the states lies in shells that aren't named, such as most elements' outer s, or in no orbital, as between the atoms. Most metals' empty p shells aren't projected on, so their neighbours' counts and shares take in part of that weight.", "These states are calculated without spin–orbit coupling, which would split Ir 5d."], "structure": {"cell": {"a": 2.934, "c": 5.555}, "sites": [["Ru", "1a", 0, 0, 0], ["Ir", "1b", 0, 0, 0.5], ["B", "2h", "1/3", "2/3", 0.2472]], "relaxed_in": "r²SCAN", "starting_structure": "a calculated one from the Alexandria database"}, "values": {"filled_shells": {"Ru 4d": {"electrons_per_atom": 7.2, "centre_eV": -3.8, "lower_mark_eV": -7.4, "upper_mark_eV": -1.2}, "Ir 5d": {"electrons_per_atom": 7.7, "centre_eV": -4.73, "lower_mark_eV": -8.4, "upper_mark_eV": -1.5}, "B 2p": {"electrons_per_atom": 2.3, "centre_eV": -5.08, "lower_mark_eV": -8.6, "upper_mark_eV": -2.2}}, "states_at_the_fermi_level_per_eV_per_atom": 0.3, "mean_states_per_eV_per_atom_in_ranges_from_the_fermi_level": {"−1.5 to 0 eV": 0.34, "−0.3 to 0 eV": 0.28, "0 to 0.3 eV": 0.36, "0 to 1.5 eV": 0.31}, "shares_at_the_fermi_level_percent": {"Ir 5d": 39, "Ru 4d": 39, "B 2p": 15, "the rest": 7}, "states_at_the_fermi_level_per_eV_per_atom_of_its_element": {"Ru 4d": 0.48, "Ir 5d": 0.48, "B 2p": 0.09}}, "ground_state": {"method": "r²SCAN", "program": "our DFT code", "energy_above_hull_meV_per_atom": 21, "magnetic_order": "none"}, "notes_on_the_results": {"notes": ["Within 1.5 eV of the Fermi level the density of states, per eV and atom and averaged over about 0.1 eV, is highest (0.52) at −1.45 eV. Within 1.5 eV of the Fermi level it is lowest (0.16) at +0.70 eV."]}, "run_times": {"this_property": ["Our DFT code, r²SCAN single point with density of states (4 atoms, 1,372 k-points, 8,112-point k-mesh for the density of states): 19 s on 4 vCPUs (AMD EPYC)."]}}